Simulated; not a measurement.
{"formula": "Sc2CF2", "space_group": "R-3m", "property": "band gap", "method": {"name": "HSE06, without phonons or spin–orbit coupling, but for the values that name the coupling", "program": "dft", "known_error": "In our tests on 150 semiconductors to which it gave 1 to 4 eV, HSE06 missed the measured gap by 0.3 eV on average, and was up to about 1 eV too narrow in ionic ones."}, "notes": ["Coordinates of k are in the reciprocal axes of the conventional cell."], "values": {"band_gap_eV": 1.82, "gap_type": "indirect", "valence_top_at": "Γ", "conduction_bottom_at": "zone-boundary point k = (0, 0.5, 1)", "least_direct_gap_eV": 2.33, "least_direct_gap_at": "zone-boundary point k = (0, 0.5, 1)", "band_gap_with_spin_orbit_eV": 1.82}, "structure": {"cell": {"a": 3.26, "c": 21.147}, "sites": [["Sc", "6c", 0, 0, 0.3931], ["C", "3a", 0, 0, 0], ["F", "6c", 0, 0, 0.2204]], "relaxed_in": "r²SCAN+rVV10", "starting_structure": "a calculated one from the Alexandria database"}, "ground_state": {"method": "r²SCAN+rVV10", "program": "dft", "energy_above_hull_meV_per_atom": 21, "band_gap_eV": 1.21, "magnetic_order": "none"}, "notes_on_the_results": {"notes": ["Spin–orbit coupling doesn't change the gap in r²SCAN on this structure, and so is taken not to change HSE06's.", "The remaining notes are on the crystal's structure and ground state.", "The crystal's relaxation began in space group C2/m with 5 atoms in the primitive cell, and ended within 0.03 Å of the higher symmetry of space group R-3m.", "The crystal lies 21 meV per atom above another structure of this formula, one from our own calculations in space group P-3m1."]}, "run_times": {"this_property": ["HSE06 single point with band energies (5 atoms, 256 k-points, bands at 2 k-points): 11 s on 16 vCPUs (AMD EPYC).", "r²SCAN single point, 2 runs (5 atoms): 5 s (144 k-points) and 8 s (576 k-points) on 4 vCPUs (AMD EPYC).", "r²SCAN single point with band energies, 2 runs (5 atoms, 144 k-points): 7 s (bands at 63 k-points) and 8 s (bands at 233 k-points) on 4 vCPUs (AMD EPYC).", "r²SCAN+SOC single point with band energies (5 atoms, 144 k-points, with a search for the band edges over many further k-points): 6 s on 16 vCPUs (AMD EPYC).", "Together these used 6.4 vCPU-minutes.", "Of these, the runs added for a study of the band edges with spin–orbit coupling (methods run: r²SCAN, r²SCAN+SOC) used 3.5 vCPU-minutes.", "A calculation may also rest on runs that weren't added for it."]}}